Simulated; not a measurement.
{"formula": "SrAgAl", "space_group": "Pnma", "property": "electric field gradients and quadrupole couplings", "method": {"name": "r²SCAN", "program": "dft", "known_error": "In our tests on 74 crystals, 83 quadrupole couplings of various elements lay typically 10% from the measured ones, and within 25% four times in five, though small ones can be far off."}, "notes": ["The gradients are for atoms at rest. Vzz is the tensor's principal value of largest size. A coupling is the size of eQVzz/h, for the isotope's tabulated quadrupole moment Q (Stone, IAEA, INDC(NDS)-0833, 2021)."], "caution": "Some of these results are doubtful; see the notes after them.", "structure": {"cell": {"a": 7.61, "b": 4.715, "c": 8.254}, "sites": [["Sr", "4c", 0.0242, 0.25, 0.1779], ["Ag", "4c", 0.2929, 0.25, 0.8774], ["Al", "4c", 0.141, 0.25, 0.5607]], "relaxed_in": "r²SCAN", "starting_structure": "a calculated one from the Alexandria database"}, "values": {"sites": {"Sr": {"Vzz_1e21_V_per_m2": 3.96, "asymmetry": 0.05, "isotope": "87Sr", "quadrupole_coupling_size_MHz": 29.2, "highest_NQR_line_MHz": 4.87}, "Ag": {"Vzz_1e21_V_per_m2": 10.9, "asymmetry": 0.19}, "Al": {"Vzz_1e21_V_per_m2": -1.49, "asymmetry": 0.03, "Vzz_axis": "at 48° to its shortest bond (to Ag)", "isotope": "27Al", "quadrupole_coupling_size_MHz": 5.29, "highest_NQR_line_MHz": 1.59}}}, "ground_state": {"method": "r²SCAN", "program": "dft", "energy_above_hull_meV_per_atom": 25, "magnetic_order": "none"}, "notes_on_the_results": {"notes": ["Among the atoms of Al, Vzz lies along 2 different directions.", "By Löwdin's projections, Al's p orbital along the axis of Vzz holds 0.92 electrons, and the two across it 0.76 each on average. These counts move charge from anions to cations, so they compare only between sites with like neighbours, and to about 0.03 electron. In our tests an imbalance of under 0.2 electron followed the gradient poorly.", "At Sr and Ag, a coarser mesh of k-points may change the gradient by up to a quarter, or by 0.04 × 10²¹ V/m² where it is small."]}, "run_times": {"this_property": ["r²SCAN single point with electric field gradients, 2 runs (12 atoms): 7 s (648 k-points) and 11 s (320 k-points) on 16 vCPUs.", "r²SCAN single point (12 atoms, 320 k-points): 18 s on 16 vCPUs (Intel Xeon).", "Together these used 9.6 vCPU-minutes."]}}